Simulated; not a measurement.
{"formula": "LaCrC2", "space_group": "Amm2", "property": "magnetic moments under pressure", "method": {"name": "r²SCAN, from cells of slightly less and more volume with the shape and atoms relaxed, at 0 K", "program": "dft", "known_error": "In our tests of r²SCAN on three strongly magnetic metals, the net moment's fall with pressure was within 12% of the measured one in two of them, but three times too small in YFe₂, and in 29 crystals whose d ln m/d ln V was 1 or more, another meta-GGA found no magnetic order in half, and typically differed by a factor of two in the rest."}, "notes": ["The remaining notes are on the crystal's structure and ground state.", "r²SCAN puts the magnetic metals Cr, Fe and Co too low in energy beside many of their compounds, so one that has been made can seem unstable, most of all where that element is among its competing phases.", "r²SCAN can give a metal moments that are too large, or that the real one lacks, and can choose the wrong order."], "caution": "The crystal's structure or ground state is in some doubt; see the notes after the results.", "structure": {"cell": {"a": 4.034, "b": 4.741, "c": 6.182}, "sites": [["La", "2a", 0, 0, 0], ["Cr", "2b", 0.5, 0, 0.4089], ["C", "4e", 0.5, 0.1509, 0.7231]], "relaxed_in": "r²SCAN", "starting_structure": "a calculated one from the Alexandria database"}, "values": {"log_moment_slope_with_log_volume": 1.22, "hydrostatic_bulk_modulus_GPa": 125}, "ground_state": {"method": "r²SCAN", "program": "dft", "energy_above_hull_meV_per_atom": 85, "magnetic_order": "antiferromagnetic"}, "notes_on_the_results": {"notes": ["With 2% less and more volume (steps of 0.02 in ln V), and the shape and atoms relaxed, in the same magnetic order, the pressure changes by +2.60 and −2.39 GPa, which is a bulk modulus of 125 GPa. Each 1% of volume changes a by 0.41%, b by 0.27% and c by 0.32%.", "The integral of the spin density's size, which is 0.82 μB per atom, changes by −2.53% when squeezed and by +2.36% when stretched, so d ln m/d ln V is 1.22.", "The remaining notes are on the crystal's structure and ground state.", "In its magnetic order, a distortion shifts atoms by up to 0.02 Å, which is averaged out in the structure that is given."]}, "run_times": {"this_property": ["r²SCAN relaxation in a fixed cell, 8 runs (16 atoms, 384 k-points, spin-polarised): from 25 s (2 steps) to 2.2 min (4 steps) on 16 vCPUs, summing to 9.3 min."]}}